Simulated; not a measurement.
{"formula": "NaBaBO3", "space_group": "C2/m", "property": "effective masses", "method": {"name": "r²SCAN without spin–orbit coupling or phonons, as the bare bands' conductivity masses, averaged over each edge's carriers at 300 K", "program": "The DFT code and BoltzTraP2 26.3.1", "known_error": "We have no test on bands as narrow as its holes', whose masses depend strongly on the functional, and whose real carriers often hop as small polarons, while in our tests the electrons' masses of 12 semiconductors were 8% off HSE06's."}, "notes": ["A carrier's mass is the harmonic mean over directions.", "The distance to the next band is the least at one k-point, among the states within 0.1 eV of the edge.", "The remaining notes are on the crystal's structure and ground state.", "The gap in r²SCAN is typically 20 to 30% too narrow, by our tests."], "structure": {"cell": {"a": 9.569, "b": 5.561, "c": 6.155, "beta": 99.03}, "sites": [["Na", "2a", 0, 0, 0], ["Na", "2c", 0, 0, 0.5], ["Ba", "4i", 0.3336, 0, 0.2571], ["B", "4i", 0.332, 0, 0.7485], ["O", "4i", 0.2016, 0, 0.8198], ["O", "8j", 0.1024, 0.2857, 0.2896]], "relaxed_in": "r²SCAN", "starting_structure": "a measured one from the Crystallography Open Database"}, "values": {"electron_mass_mₑ": 0.58, "electron_masses_by_direction_mₑ": {"at 4° from the normal to the ab plane": 0.37, "at 4° from a": 0.75, "along b": 0.91}, "electron_density_of_states_mass_mₑ": 0.62, "effective_density_of_conduction_states_at_300_K_per_cm3": 1.2e+19, "conduction_bottom_at": "Γ", "distance_to_the_next_conduction_band_eV": 1.66, "hole_mass_mₑ": 5.4, "hole_masses_by_direction_mₑ": {"at 12° from a": 3.3, "along b": 4.8, "at 12° from the normal to the ab plane": 24}, "hole_density_of_states_mass_mₑ": 6.0, "effective_density_of_valence_states_at_300_K_per_cm3": 3.7e+20, "valence_top_at": "Γ", "distance_to_the_next_valence_band_eV": 0.08}, "ground_state": {"method": "r²SCAN", "program": "dft", "energy_above_hull_meV_per_atom": 0, "magnetic_order": "none"}, "run_times": {"this_property": ["r²SCAN single point with band energies, 5 runs (12 atoms, 48 k-points): from 7 s (bands at 199 k-points) to 11 s (bands at 320 k-points) on 16 vCPUs (AMD EPYC), summing to 47 s.", "BoltzTraP2, band interpolation and Boltzmann transport (12 atoms, 3 bands, 525 irreducible k-points): 7 s on 4 vCPUs (Intel Xeon).", "Together these used 13 vCPU-minutes."]}}